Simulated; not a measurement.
{"formula": "CsPu3F10", "space_group": "C2/m", "property": "electric field gradients and quadrupole couplings", "method": {"name": "r²SCAN+U (U = 1 eV on Pu)", "program": "dft", "known_error": "In our tests on 74 crystals, none a known magnet or with a U, 83 quadrupole couplings lay typically 10% from the measured ones, but small ones can be far off, and in four salts with nearly degenerate d orbitals Fe's Mössbauer splittings were mostly 1.6 to 3 times too large."}, "notes": ["The gradients are for atoms at rest. Vzz is the tensor's principal value of largest size. A coupling is the size of eQVzz/h, for the isotope's tabulated quadrupole moment Q (Stone, IAEA, INDC(NDS)-0833, 2021). A site's number counts its element's sites in the structure's order.", "Spin–orbit coupling is left out, which can move the gradients at and beside Pu. In our tests it moved some heavy elements' by next to nothing, and Bi's in Bi₂Se₃ by over half.", "The gradients are those of the magnetic state, whose order, uneven filling of the orbitals or slight distortion can give a site a gradient or an asymmetry that the structure's symmetry forbids. Where it makes a site's atoms differ, the largest is given. An NQR line leaves out the hyperfine field of that order, which would split it.", "The remaining notes are on the crystal's structure and ground state.", "With spin–orbit coupling a gap in r²SCAN+U is usually too narrow, so it needn't be nearer the real one than the gap without.", "r²SCAN+U can choose the wrong magnetic order, or give one to a crystal that really has none."], "caution": "Some of these results are doubtful; see the notes after them.", "values": {"sites": {"Cs": {"Vzz_1e21_V_per_m2": -0.43, "asymmetry": 0.82, "Vzz_axis": "along b", "isotope": "133Cs", "quadrupole_coupling_size_MHz": 0.035, "highest_NQR_line_MHz": 0.007}, "Pu1": {"Vzz_1e21_V_per_m2": null}, "Pu2": {"Vzz_1e21_V_per_m2": null}, "F1": {"Vzz_1e21_V_per_m2": 4.81, "asymmetry": 0.19}, "F2": {"Vzz_1e21_V_per_m2": -2.57, "asymmetry": 0.11}, "F3": {"Vzz_1e21_V_per_m2": -2.71, "asymmetry": 0.07}, "F4": {"Vzz_1e21_V_per_m2": 4.6, "asymmetry": 0.14}, "F5": {"Vzz_1e21_V_per_m2": -2.83, "asymmetry": 0.17}, "F6": {"Vzz_1e21_V_per_m2": 4.47, "asymmetry": 0.2}, "F7": {"Vzz_1e21_V_per_m2": 4.26, "asymmetry": 0.18}}}, "structure": {"cell": {"a": 14.957, "b": 8.633, "c": 8.646, "beta": 125.17}, "sites": [["Cs", "4i", 0.2501, 0, 0.252], ["Pu", "4i", 0.239, 0, 0.7234], ["Pu", "8j", 0.0086, 0.2399, 0.7491], ["F", "4g", 0, 0.1707, 0], ["F", "4i", 0.1059, 0, 0.3825], ["F", "4i", 0.1111, 0, 0.8329], ["F", "4i", 0.4975, 0, 0.6682], ["F", "8j", 0.1094, 0.2195, 0.6069], ["F", "8j", 0.1639, 0.3292, 0.3303], ["F", "8j", 0.17, 0.3375, 0.0072]], "relaxed_in": "r²SCAN+U (U = 1 eV on Pu)", "starting_structure": "a calculated one from the Alexandria database"}, "ground_state": {"method": "r²SCAN+U", "program": "dft", "energy_above_hull_meV_per_atom": 32, "magnetic_order": "ferromagnetic", "kind_of_order_is_decided_in_this_method": false}, "notes_on_the_results": {"notes": ["In 10²¹ V/m², Vzz comes out as −6.84 (asymmetry 0.08) at Pu1 and −9.44 (asymmetry 0.32) at Pu2. That isn't given as a value, since the f shell may be partly filled, and this calculation can't be relied on for which of its orbitals are filled.", "Where the asymmetry is near 1, Vzz's sign and axis say little.", "The remaining notes are on the crystal's structure and ground state.", "The crystal's relaxation began in space group Fm-3m with 28 atoms in the primitive cell, and didn't keep that symmetry.", "The ground state's moments on plutonium are the spins alone, without the orbital moments that spin–orbit coupling brings. The real moments on plutonium, and their order, may be quite different, or they may vanish.", "The magnetic order is undecided, since the lowest states are too close to rank with confidence.", "The electrons with a U may settle in several states, and this is the lowest that a search found in this cell. An order of f orbitals can distort a crystal far more here than it really does."]}, "run_times": {"this_property": ["r²SCAN+U single point with electric field gradients (28 atoms, 120 k-points, spin-polarised): 5.3 min on 16 vCPUs (Intel Xeon)."]}}